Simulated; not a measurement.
{"formula": "La3Au2", "space_group": "P4/mbm", "property": "relaxed structure and formation energy", "method": {"name": "r²SCAN", "program": "our DFT code", "known_error": "On alloys and other crystals with few anions or none in our tests, it missed measured formation enthalpies by 0.05 eV per atom and volumes by 1.5% on average. Its competing phases and elements may have used any of our builds. Put on one zero, their energies agreed within 0.13 meV per atom in nine of ten, but about one magnetic run in fifty ended in another state."}, "notes": ["A learned potential took the relaxation's first steps, and DFT finished it. No distortion of lower symmetry was looked for, except any that an order of spins or orbitals brings, so the crystal may be unstable against one.", "The values with spin–orbit coupling rest on a further run, with no atom moved. All the others leave it out. In our tests on six compounds, our DFT code and VASP differed by 0.01 eV per atom on average in the coupling's effect on the formation energy.", "The hull is built from a list of measured and predicted phases of these elements, in the same method. Most of those were relaxed by a learned potential and then loosely by DFT, which in a few left the potential's cell as it was.", "In our tests the cohesive energies of 22 transition metals missed by 0.4 eV per atom on average, and a compound carries its elements' errors in proportion.", "The states at the Fermi level are averaged over about 0.1 eV.", "A label such as La1 counts that element's sites, in the structure's order.", "The formation energy is relative to double hcp La and fcc Au.", "Our list of phases has no other structure of this formula, so none was compared."], "values": {"formation_energy_eV_per_atom": -0.703, "energy_above_hull_meV_per_atom": 36, "cohesive_energy_eV_per_atom": 4.43, "band_gap_eV": 0.0, "states_at_fermi_level_per_eV_per_atom": 1.06, "unenhanced_sommerfeld_coefficient_mJ_per_K2_per_mol_of_atoms": 2.5, "density_g_per_cm3": 9.21, "volume_Å3_per_atom": 29.24, "magnetic_order": "none", "formation_energy_with_spin_orbit_eV_per_atom": -0.729, "band_gap_with_spin_orbit_eV": 0.0, "states_at_fermi_level_with_spin_orbit_per_eV_per_atom": 1.05, "dimensions_of_bonding": 3, "is_polar": false, "nearest_neighbours_Å": {"Au–Au": 3.08, "La–Au": 3.21}, "neighbours": {"La1": "4 Au at 3.36 Å and 10 La (8 at 3.77 and 2 at 4.02 Å)", "La2": "6 Au (4 at 3.21 and 2 at 3.22 Å) and 7 La (4 at 3.77, 1 at 3.95 and 2 at 4.02 Å)", "Au": "1 Au at 3.08 Å and 8 La (4 at 3.21, 2 at 3.22 and 2 at 3.36 Å)"}, "lowest_mixture_of_other_formulas": [{"formula": "La2Au", "space_group": "Pnma", "share_of_atoms": 0.6, "formation_energy_eV_per_atom": -0.632, "structure_is_from": "the Materials Project"}, {"formula": "LaAu", "space_group": "Cmcm", "share_of_atoms": 0.4, "formation_energy_eV_per_atom": -0.9, "structure_is_from": "the Materials Project"}], "energy_above_that_mixture_meV_per_atom": 36}, "structure": {"cell": {"a": 8.526, "c": 4.024}, "sites": [["La", "2a", 0, 0, 0], ["La", "4h", 0.1638, 0.6638, 0.5], ["Au", "4g", 0.3723, 0.8723, 0]], "relaxed_in": "r²SCAN", "before_relaxation": {"source": "a calculated one from the Alexandria database", "space_group": "P4/mbm", "cell": {"a": 8.571, "c": 4.002}, "sites": [["La", "2a", 0, 0, 0], ["La", "4h", 0.1639, 0.6639, 0.5], ["Au", "4g", 0.3712, 0.8712, 0]]}}, "notes_on_the_results": {"notes": ["No lower state came from starting with parallel or opposed spins. The first, coarse run had moments, which died in the relaxation."]}, "run_times": {"relaxation_and_ground_state": ["The learned potential PET-MAD, first guess at the structure, which DFT may not use (10 atoms): 17 s on 4 vCPUs (AMD EPYC).", "Our DFT code, r²SCAN single point, 8 runs (10 atoms): from 10 s (108 k-points, light settings) to 25 s (108 k-points, spin-polarised, light settings) on 4 vCPUs (AMD EPYC), summing to 2.7 min.", "Our DFT code, r²SCAN single point, 3 runs (20 atoms, spin-polarised, light settings): from 15 s (54 k-points) to 37 s (48 k-points) on 16 vCPUs (AMD EPYC), summing to 68 s.", "Our DFT code, r²SCAN relaxation, 2 runs (10 atoms, 160 k-points, spin-polarised, 6 steps): 35 to 36 s each on 16 vCPUs (AMD EPYC).", "Our DFT code, r²SCAN single point with band energies (10 atoms, 160 k-points, bands at 103 k-points): 16 s on 16 vCPUs (AMD EPYC).", "Our DFT code, r²SCAN single point with density of states (10 atoms, 64 k-points, 512-point k-mesh for the density of states): 23 s on 4 vCPUs (AMD EPYC).", "Our DFT code, r²SCAN+SOC single point with density of states (10 atoms, 64 k-points, 512-point k-mesh for the density of states): 29 s on 16 vCPUs (AMD EPYC).", "Together these used 62 vCPU-minutes."]}}